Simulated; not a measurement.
{"series": "Loss of OMe2 from Zr(OMe2)Z4 as a neutral molecule, in the gas", "what_changes": "the ligand Z, which stays", "about": "These values are gathered from the members' own records, and the series may have further members that aren't given here. A pair of members is compared in the methods that have both. The methods disagree on it if two put it in opposite orders, each by more than any stated margin, and it's otherwise too close to tell if one is within that margin. Signs are counted likewise. A percentage is null where the mean size is within the margin. Agreement between methods doesn't show that they're right.", "quantities": [{"quantity": "the reaction's enthalpy at 298 K, in kJ/mol", "methods_and_checks": ["Single points, in Gaussian bases, on PBE0-D3(BJ) structures, with shared vibrational and spin–orbit terms. CCSD(T) is in a triple-zeta basis, with MP2's correction to quadruple zeta. A member may never have been made. The check that follows covers only the members that are marked as within it. On 25 measured binding enthalpies of neutral ligands (mostly CO on transition metals, and amines and ethers on group 13), ωB97M-V is off by a mean of 13 kJ/mol (12%), and misses the marks that were set beforehand."], "members": [{"member": "ZrF4(OMe2) (Z = F)", "ωB97M-V": 83.4, "PBE0-D3(BJ)": 73.9, "r²SCAN-D4": 79.4, "ωB97M(2)": 84.4, "CCSD(T)": 88.3}, {"member": "ZrCl4(OMe2) (Z = Cl)", "ωB97M-V": 73.6, "PBE0-D3(BJ)": 64.7, "r²SCAN-D4": 65.7, "ωB97M(2)": 74.3, "CCSD(T)": 75.6}, {"member": "Zr(NMe2)4(OMe2) (Z = NMe2, dimethylamido)", "ωB97M-V": 47.6, "PBE0-D3(BJ)": 37.7, "r²SCAN-D4": 40.2, "ωB97M(2)": 45.1, "CCSD(T)": 48.1}, {"member": "Zr(OMe)4(OMe2) (Z = OMe, methoxo)", "ωB97M-V": 45.7, "PBE0-D3(BJ)": 36.9, "r²SCAN-D4": 44.0, "ωB97M(2)": 45.0, "CCSD(T)": 48.2}], "agreement": {"margin": 4.0, "all methods": {"on_each_member's_sign": {"agree": 4, "disagree": 0}, "on_each_pair's_order": {"agree": 5, "disagree": 0, "too_close_to_tell": 1}}, "PBE0-D3(BJ) against ωB97M-V": {"on_each_member's_sign": {"agree": 4, "disagree": 0}, "on_each_pair's_order": {"agree": 5, "disagree": 0, "too_close_to_tell": 1}, "mean_difference": -9.27, "mean_absolute_difference_as_percent_of_the_mean_size": 14.8, "mean_absolute_difference_in_changes_between_members_as_percent_of_their_mean_size": 2.8}, "r²SCAN-D4 against ωB97M-V": {"on_each_member's_sign": {"agree": 4, "disagree": 0}, "on_each_pair's_order": {"agree": 5, "disagree": 0, "too_close_to_tell": 1}, "mean_difference": -5.25, "mean_absolute_difference_as_percent_of_the_mean_size": 8.4, "mean_absolute_difference_in_changes_between_members_as_percent_of_their_mean_size": 15.8}, "ωB97M(2) against ωB97M-V": {"on_each_member's_sign": {"agree": 4, "disagree": 0}, "on_each_pair's_order": {"agree": 5, "disagree": 0, "too_close_to_tell": 1}, "mean_difference": -0.375, "mean_absolute_difference_as_percent_of_the_mean_size": 2.0, "mean_absolute_difference_in_changes_between_members_as_percent_of_their_mean_size": 8.6}, "CCSD(T) against ωB97M-V": {"on_each_member's_sign": {"agree": 4, "disagree": 0}, "on_each_pair's_order": {"agree": 5, "disagree": 0, "too_close_to_tell": 1}, "mean_difference": 2.47, "mean_absolute_difference_as_percent_of_the_mean_size": 4.0, "mean_absolute_difference_in_changes_between_members_as_percent_of_their_mean_size": 9.8}}}, {"quantity": "the length of the bond that breaks, in Å", "methods_and_checks": ["Relaxed in PBE0-D3(BJ), in the DFT code. On 33 measured gas-phase bond lengths, PBE0-D3(BJ) is off by a mean of 0.009 Å (0.5%), and passes the marks that were set beforehand."], "members": [{"member": "ZrF4(OMe2) (Z = F)", "PBE0-D3(BJ)": 2.37}, {"member": "ZrCl4(OMe2) (Z = Cl)", "PBE0-D3(BJ)": 2.377}, {"member": "Zr(NMe2)4(OMe2) (Z = NMe2, dimethylamido)", "PBE0-D3(BJ)": 2.528}, {"member": "Zr(OMe)4(OMe2) (Z = OMe, methoxo)", "PBE0-D3(BJ)": 2.45}]}]}